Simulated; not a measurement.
{"formula": "Sc2Co7", "space_group": "C2/m", "property": "Bader charges", "method": {"name": "r²SCAN, with Bader's analysis of the density", "program": "our DFT code", "known_error": "In our tests on over 100 crystals, our DFT code's and VASP's mean charges of an element differed by 0.01 e in the median, and by about 0.3 e at most, in perchlorates, where our DFT code's match a calculation with all the electrons."}, "notes": ["A Bader charge is not an oxidation state: in a salt it's usually smaller, and in an alloy it also counts how the atoms share the space.", "Our own script averages the atoms' charges, and gives any maximum of the density on a bond between two like atoms of a non-metal or metalloid to those atoms.", "Electrons between the atoms, as in an electride, count as an atom's unless the density has a maximum there.", "The remaining notes are on the crystal's structure and ground state.", "r²SCAN puts the magnetic metals Cr, Fe and Co too low in energy beside many of their compounds, so one that has been made can seem unstable, most of all where that element is among its competing phases.", "r²SCAN can give a metal moments that are too large, or that the real one lacks, and can choose the wrong order."], "caution": "The crystal's structure or ground state is in some doubt; see the notes after the results.", "values": {"mean_charges_e": {"Sc": 1.53, "Co": -0.44}, "mean_basin_volumes_Å3": {"Sc": 10.2, "Co": 13.7}}, "structure": {"cell": {"a": 4.686, "b": 8.212, "c": 6.232, "beta": 103.68}, "sites": [["Sc", "4i", 0.404, 0, 0.7345], ["Co", "2a", 0, 0, 0], ["Co", "4e", 0.25, 0.25, 0], ["Co", "8j", 0.1193, 0.1694, 0.3464]], "relaxed_in": "r²SCAN", "starting_structure": "a calculated one, made by putting other elements into a structure from the Materials Project or the Crystallography Open Database and relaxing it with the learned potential PET-OMat"}, "ground_state": {"method": "r²SCAN", "program": "our DFT code", "energy_above_hull_meV_per_atom": 42, "magnetic_order": "ferromagnetic"}, "notes_on_the_results": {"notes": ["The remaining notes are on the crystal's structure and ground state.", "The search of magnetic orders also led to another form, with space group Fmmm and 13.02 Å³ per atom, which is 16 meV per atom lower.", "Another structure of this formula, one built by analogy with a form of Sc₂Ni₇, in space group P6_3/mmc, lies 17 meV per atom below the crystal."]}, "run_times": {"this_property": ["Our DFT code, r²SCAN single point with Bader charges (9 atoms, 756 k-points, spin-polarised): 73 s on 16 vCPUs (AMD EPYC)."]}}